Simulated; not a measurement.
{"formula": "Mg2AgZn3", "space_group": "R-3m", "property": "Bader charges", "method": {"name": "r²SCAN, with Bader's analysis of the density", "program": "our DFT code", "known_error": "In our tests on over 100 crystals, our DFT code's and VASP's mean charges of an element differed by 0.01 e in the median, and by about 0.3 e at most, in perchlorates, where our DFT code's match a calculation with all the electrons."}, "notes": ["A Bader charge is not an oxidation state: in a salt it's usually smaller, and in an alloy it also counts how the atoms share the space.", "Our own script averages the atoms' charges, and gives any maximum of the density on a bond between two like atoms of a non-metal or metalloid to those atoms.", "Electrons between the atoms, as in an electride, count as an atom's unless the density has a maximum there."], "values": {"mean_charges_e": {"Mg": 1.54, "Ag": -1.28, "Zn": -0.6}, "mean_basin_volumes_Å3": {"Mg": 6.8, "Ag": 26.0, "Zn": 20.1}}, "structure": {"cell": {"a": 5.155, "c": 13.032}, "sites": [["Mg", "6c", 0, 0, 0.3757], ["Ag", "3a", 0, 0, 0], ["Zn", "9d", 0.5, 0, 0.5]], "relaxed_in": "r²SCAN", "starting_structure": "a calculated one from the Alexandria database"}, "ground_state": {"method": "r²SCAN", "program": "our DFT code", "energy_above_hull_meV_per_atom": 0, "magnetic_order": "none"}, "run_times": {"this_property": ["Our DFT code, r²SCAN single point with Bader charges (6 atoms, 1,024 k-points): 16 s on 4 vCPUs (AMD EPYC)."]}}